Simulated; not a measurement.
{"formula": "Cu2Pd3O8", "space_group": "C2/m", "property": "orbital make-up of the electronic states", "method": {"name": "r²SCAN+U (U = 3 eV on Cu), with Löwdin's projections of the states", "program": "our DFT code", "known_error": "In our tests on eleven compounds of Cr to Ni, VASP's U, which acts on other orbitals than our DFT code's, gave the d states 1 to 9 points more of the valence edge, in one made the lowest empty state another band's, and moved the d states' centre up by up to 0.4 eV and the anion's p down by up to 0.6 in the five where those were compared, while another choice of orbitals often changes a share by 10 to 60% of itself."}, "notes": ["Our DFT code projects the states on free atoms' orbitals, made orthogonal by Löwdin's method, and our own script averages over energy, so counts and shares are approximate.", "A shell's centre is the mean energy of the middle 80% of its filled states, over all its element's atoms, and its marks are the means around their 10% and 90% points. Its count includes its share of the bonds, so a formally empty shell has one too.", "What a shell has below the lowest energy that is counted, as in the 2s bands of N, O and F, is left out, so its count can be short.", "Energies are from the valence-band top, and states are counted down to −12 eV. A shell may have gaps between its marks, so its centre is a mean and needn't be a level. Weight in a distant band can pull a mark far out, and the centre too.", "The U lowers the filled states of the shell that it acts on and raises the empty ones, so these figures depend on its size.", "The shares of the highest filled and the lowest empty state are means over any states that are degenerate with them. Those within 0.3 eV can differ, since a flatter band nearby can outweigh that state.", "The rest of the states lies in shells that aren't named, such as most elements' outer s, or in no orbital, as between the atoms. Most metals' empty p shells aren't projected on, so their neighbours' counts and shares take in part of that weight.", "The remaining notes are on the crystal's structure and ground state.", "In our tests on ten oxides and oxychlorides of divalent Cu, the gap in r²SCAN with a U missed measured ones by 0.4 eV on average, and was from 1.0 too narrow to 0.4 too wide.", "r²SCAN+U can choose the wrong magnetic order, or give one to a crystal that really has none.", "Where Cu is beyond divalent, the gap and the moments can be false: r²SCAN with a U gave both to LaCuO₃, whose films are paramagnetic metals (Wang et al., arXiv:2504.07369, 2025)."], "caution": "The crystal's structure or ground state is in some doubt; see the notes after the results.", "values": {"filled_shells": {"Cu 3d": {"electrons_per_atom": 9.2, "centre_eV": -4.13, "lower_mark_eV": -6.4, "upper_mark_eV": -2.2}, "Pd 4d": {"electrons_per_atom": 7.9, "centre_eV": -4.24, "lower_mark_eV": -7.0, "upper_mark_eV": -1.3}, "O 2p": {"electrons_per_atom": 4.9, "centre_eV": -3.86, "lower_mark_eV": -6.9, "upper_mark_eV": -1.0}}, "shares_within_0.3_eV_of_the_valence_band_top_percent": {"O 2p": 69, "Pd 4d": 24, "Cu 3d": 4, "the rest": 3}, "shares_within_0.3_eV_of_the_conduction_band_bottom_percent": {"Cu 3d": 47, "O 2p": 31, "Pd 4d": 16, "the rest": 6}, "shares_of_the_highest_filled_state_percent": {"O 2p": 69, "Pd 4d": 26, "Cu 3d": 2, "the rest": 3}, "shares_of_the_lowest_empty_state_percent": {"Cu 3d": 44, "O 2p": 27, "Pd 4d": 20, "the rest": 8}}, "structure": {"cell": {"a": 9.622, "b": 5.858, "c": 5.206, "beta": 101.08}, "sites": [["Cu", "4i", 0.2867, 0, 0.9365], ["Pd", "2a", 0, 0, 0], ["Pd", "4h", 0, 0.253, 0.5], ["O", "4i", 0.1078, 0, 0.365], ["O", "4i", 0.3921, 0, 0.6221], ["O", "8j", 0.1249, 0.2297, 0.8606]], "relaxed_in": "r²SCAN+U (U = 3 eV on Cu)", "starting_structure": "a calculated one from the Alexandria database"}, "ground_state": {"method": "r²SCAN+U", "program": "our DFT code", "energy_above_hull_meV_per_atom": 34, "magnetic_order": "antiferromagnetic"}, "notes_on_the_results": {"notes": ["The remaining notes are on the crystal's structure and ground state.", "The electrons with a U may settle in several states, and this is the lowest that a search found in this cell."]}, "run_times": {"this_property": ["Our DFT code, r²SCAN+U single point with density of states (13 atoms, 6×6×6 k-mesh, 11×11×11 k-mesh for the density of states, spin-polarised): 1.7 min on 16 vCPUs (AMD EPYC)."]}}